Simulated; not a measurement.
{"formula": "Cu10Te4S13", "space_group": "Cm", "property": "point defect", "of": {"defect": "Pm on Te's site", "site": ["Te", "2a", 0.2112, 0, 0.5283]}, "method": {"name": "HSE06 supercell at one k-point, with the atoms held where r²SCAN left them after a search in PBEsol, and corrected for its size, with the 4f electrons of Pm held in the core, as many as Pm³⁺ has", "program": "VASP 6.6.1, with our DFT code for the band gap and the permittivities, our DFT code for the step to the valence-band top, and pydefect 0.10.1 for the correction", "known_error": "This sort of defect wasn't checked systematically, but donors' levels deeper than 0.1 eV were 0.3 eV from measured ones on average, and anion vacancies' 0.5 eV; any level at which the 4f shell of Pm gains or loses an electron is missing, and so is any charge that needs one. Any check of this hybrid's levels against measurement, here or in the notes, used r²SCAN's step from the supercell's highest filled level to the valence-band top. None was repeated with the hybrid's own step, which is used here. That step is calculated in our DFT code, and is taken to be the same in VASP."}, "notes": ["This Pm has no valence electron left to give once the defect's charge is −1, so at +1 the further holes are on the host's atoms. Only the nearest neighbours are listed, so longer bonds may be left out.", "The remaining notes are on the crystal's structure and ground state.", "r²SCAN puts Cu's and Ag's filled d levels too high, so such a compound's gap is typically 0.6 to 1.1 eV too narrow, and can close."], "caution": "Some of these results are doubtful; see the notes after them.", "structure": {"cell": {"a": 10.142, "b": 14.619, "c": 8.914, "beta": 124.49}, "sites": [["Cu", "2a", 0, 0, 0], ["Cu", "2a", 0.4311, 0, 0.9897], ["Cu", "4b", 0.0952, 0.3742, 0.7456], ["Cu", "4b", 0.2147, 0.2545, 0.4976], ["Cu", "4b", 0.3305, 0.1098, 0.2265], ["Cu", "4b", 0.3356, 0.3747, 0.2451], ["Te", "2a", 0.2112, 0, 0.5283], ["Te", "2a", 0.6991, 0, 0.4696], ["Te", "4b", 0.4698, 0.2646, 0.9831], ["S", "2a", 0.2286, 0, 0.02], ["S", "2a", 0.7419, 0, 0.7711], ["S", "2a", 0.9631, 0, 0.2229], ["S", "4b", 0.0781, 0.3867, 0.9921], ["S", "4b", 0.1995, 0.2363, 0.7438], ["S", "4b", 0.3419, 0.1263, 0.4807], ["S", "4b", 0.3693, 0.3747, 0.5203], ["S", "4b", 0.453, 0.2401, 0.2453]], "relaxed_in": "r²SCAN", "starting_structure": "a calculated one from the Open Quantum Materials Database"}, "values": {"host_band_gap_eV": 1.25, "stable_charges": [1, -1], "transition_levels": [{"charges": "+1/-1", "above_valence_band_eV": null, "below_conduction_band_eV": null}]}, "ground_state": {"method": "r²SCAN", "program": "our DFT code", "energy_above_hull_meV_per_atom": 19, "magnetic_order": "none"}, "notes_on_the_results": {"notes": ["Charges from +3 to −1 were calculated, in a supercell of 54 atoms whose images lie 10.1 Å apart. There, at one mean-value k-point, away from Γ, VASP relaxed 21 defect structures with PBEsol, and then, with r²SCAN, the best at each charge that the defect held. A relaxation stops, often at its first step in the second functional, once it is predicted to gain under 4 meV more in the first or 8 meV in the second, and that gain is counted. One that runs out of steps may have up to 50 meV left. The size correction (after Kumagai and Oba) uses a static permittivity of 12.5 to 13.7 by axis. Of three sites it is on the one that is lowest at a charge of −1, by 0.27 and 0.36 eV in PBEsol. Its other charges were started only there, and on another site its levels may differ.", "VASP then ran HSE06 on four of the defect's structures and on the perfect cell, with the atoms held. Those are the states that were stable in r²SCAN or might become so, and the hybrid hasn't tested any other charge. The valence-band top is the perfect cell's highest level, moved by HSE06's own step from its k-point to the true top, and the gap of 1.2 eV is HSE06's by our DFT code. These values leave out spin–orbit coupling, which narrows the ground state's gap by 0.02 eV. The step from the perfect cell's highest filled level to the valence-band top is 0.29 eV, by two HSE06 runs in our DFT code on r²SCAN's structures: the perfect supercell at its one k-point, and the crystal's own cell on a k-mesh. Having only one k-point shifts that level, usually downwards through the exact exchange, and counting the step from it cancels that error.", "As the Fermi level rises through the gap, the defect's charge goes from +1 to −1.", "At a charge of −1, it has 3 S at 2.64 to 2.69 Å, where Te had 3 S at 2.45 Å, and lies 0.5 Å off the site. At a charge of +1, it has 5 S at 2.66 to 3.08 Å, where Te had 3 S at 2.45 Å, and lies 1.1 Å off the site, and 2 S atoms have moved 0.7 to 0.8 Å off their sites, and two S have formed a bond of 2.17 Å.", "The 4f electrons of Pm are held in the core, so any band edge, level or trapping that they would bring is left out. Not every starting structure settled in the search for a distortion that traps a hole at a charge of −1, so a lower state at a charge of 0 may have been missed.", "With two or more holes, this defect may have a lower structure than the search found, since the atoms around it can then bond or move in more ways than were tried. So the values that this is likeliest to change aren't given, and the others are for the structures that were found."]}, "run_times": {"this_property": ["Our DFT code, HSE06 single point with band energies (27 atoms, 3×3×3 k-mesh, bands at 5 k-points): 6.3 min on 32 vCPUs (AMD EPYC).", "Our DFT code, r²SCAN single point with band energies (27 atoms, 32 k-points, bands at 4 k-points): 13 s on 16 vCPUs (AMD EPYC).", "Our DFT code, r²SCAN DFPT Γ-point phonons, permittivity and Born charges with their ground state (27 atoms, 45 k-points, 135-point k-mesh for the density and further k-points of its own for the field's response): 14 min on 16 vCPUs (AMD EPYC).", "pydefect, finite-size charge corrections, 26 runs: 2 to 3 s each on 4 vCPUs (AMD EPYC), summing to 69 s.", "Our DFT code, HSE06 single point of the perfect supercell for the step to the valence-band top (54 atoms, 1 k-point): 37 s on 16 vCPUs (Intel Xeon).", "Our DFT code, HSE06 single point with band edges for the step to the valence-band top (27 atoms, 64 k-points): 2.9 min on 16 vCPUs (Intel Xeon).", "Its runs, timed or not, include those on the perfect crystal, and the semilocal search for the defect's structures."]}}